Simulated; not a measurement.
{"formula": "Hf2FeZn", "space_group": "P4/mmm", "property": "plasma frequency and Fermi velocity", "method": {"name": "r²SCAN", "program": "Our DFT code and BoltzTraP2 26.3.1", "known_error": "In our tests on 28 metals, its plasma frequencies missed the measured ones by 13% in the median and were mostly too high, most of all in the magnets Fe and FeSn, at 1.7 and 2.6 times the measured."}, "notes": ["BoltzTraP2 interpolated the bands from 264 irreducible k-points. The sums over the Fermi surface are at 300 K, without spin–orbit coupling. The plasma frequency is Drude's, unscreened. All electrons are taken to have one mean free path λ, which isn't calculated. Correlations that make electrons heavier are left out.", "These are the figures of the magnetic order that is given, and can change much with that order.", "The remaining notes are on the crystal's structure and ground state.", "r²SCAN puts the magnetic metals Cr, Fe and Co too low in energy beside many of their compounds, so one that has been made can seem unstable, most of all where that element is among its competing phases.", "r²SCAN can give a metal moments that are too large, or that the real one lacks, and can choose the wrong order."], "structure": {"cell": {"a": 3.234, "c": 6.458}, "sites": [["Hf", "2g", 0, 0, 0.2352], ["Fe", "1c", 0.5, 0.5, 0], ["Zn", "1d", 0.5, 0.5, 0.5]], "relaxed_in": "r²SCAN", "starting_structure": "a calculated one from the Alexandria database"}, "values": {"plasma_frequency_eV": 3.84, "rms_fermi_velocity_1e5_m_per_s": 4.06, "resistivity_times_mean_free_path_1e-16_ohm_m2": 14.9, "lowest_plasma_frequency_eV": 3.43, "highest_plasma_frequency_eV": 4.03, "resistivity_times_mean_free_path_along_best_axis_1e-16_ohm_m2": 13.7, "resistivity_times_mean_free_path_along_worst_axis_1e-16_ohm_m2": 18.1, "spin_polarisation_of_current_percent": 29}, "ground_state": {"method": "r²SCAN", "program": "our DFT code", "energy_above_hull_meV_per_atom": 27, "magnetic_order": "ferromagnetic"}, "repeats": [{"of": "a sum over the Fermi surface", "report": ["Fermi surface at 300 K, on the structure that our DFT code relaxed, by BoltzTraP2 on VASP's bands in r²SCAN without spin–orbit coupling.", "The plasma frequency is 4.04 eV in the ab plane and 3.41 along c, with a root mean square of 3.84. The root-mean-square velocity is 4.05 × 10⁵ m/s.", "With one mean free path for all electrons, the resistivity times that path is 13.6 × 10⁻¹⁶ Ω m² in the ab plane and 18.3 along c, with a harmonic mean of 14.9.", "The mean plasma frequency is 3.07 eV for the majority spin and 2.30 eV for the minority spin, which add in squares. In this sum the two have 0.28 and 0.30 states per eV and atom, with root-mean-square velocities of 4.69 and 3.36 × 10⁵ m/s. With one relaxation time, the current's spin polarisation is 28%, in favour of the majority spin.", "Each run chooses its own uniform k-mesh, which here has 2,800 points, so part of any difference from another run may be the mesh's."], "run_times": {"this_calculation": ["BoltzTraP2, band interpolation and Boltzmann transport, 2 runs (4 atoms, 8 bands): 8 s (108 irreducible k-points) and 9 s (264 irreducible k-points) on 4 vCPUs (AMD EPYC)."]}}], "notes_on_the_results": {"notes": ["The plasma frequency is 4.03 eV in the ab plane and 3.43 along c, with a root mean square of 3.84.", "The resistivity times λ is 13.7 × 10⁻¹⁶ Ω m² in the ab plane and 18.1 along c, with a harmonic mean of 14.9.", "The mean plasma frequency is 3.08 eV for the majority spin and 2.29 eV for the minority spin, which add in squares. In these sums the two spins have 0.28 and 0.30 states per eV and atom, with root-mean-square velocities of 4.71 and 3.35 × 10⁵ m/s. With one relaxation time, the current's spin polarisation is 29%, in favour of the majority spin."]}, "run_times": {"this_property": ["Our DFT code, r²SCAN single point with band energies, 3 runs (4 atoms, 3,600 k-points, spin-polarised): from 13 s (bands at 264 k-points) to 21 s (bands at 320 k-points) on 16 vCPUs (AMD EPYC), summing to 51 s.", "BoltzTraP2, band interpolation and Boltzmann transport, 2 runs (4 atoms, 8 bands): 6 s (108 irreducible k-points) and 7 s (264 irreducible k-points) on 4 vCPUs (AMD EPYC).", "Together these used 14 vCPU-minutes."]}}